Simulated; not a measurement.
{"formula": "Mn2TiS4", "space_group": "C2/m", "property": "magnetic ordering temperature, exchange couplings and magnons", "method": {"name": "r²SCAN linear response, with a classical Monte Carlo", "program": "The DFT code and UppASD 6.0.2"}, "notes": ["The spins are turned slightly, with all the electrons free to relax, and the energy is mapped on E = −Σ J e·e over pairs of unit vectors, so a positive J favours parallel spins.", "The Curie–Weiss temperature is much rougher than an ordering temperature, and can have the wrong sign where couplings compete.", "A coupling's neighbours are the number of such pairs that an atom of its first site has, on average.", "With the same couplings, quantum spins S would have mean-field and Curie–Weiss temperatures (S + 1)/S times as large as these classical ones.", "The remaining notes are on the crystal's structure and ground state.", "r²SCAN can choose the wrong magnetic order, or give one to a crystal that really has none."], "caution": "Some of these results are doubtful; see the notes after them.", "values": {"neel_temperature_K": 68, "mean_field_temperature_K": 170, "curie_weiss_temperature_K": -404, "model_keeps_the_order": true, "magnon_bandwidth_meV": 19, "mean_spins_with_what_they_induce_μB": {"Mn": 4.84}, "chief_couplings": [{"pair": "Mn–Mn", "distance_Å": 3.29, "neighbours": 2, "spins": "opposed", "J_meV": -26.0}, {"pair": "Mn–Mn", "distance_Å": 3.55, "neighbours": 2, "spins": "parallel", "J_meV": -10.9}, {"pair": "Mn–Mn", "distance_Å": 4.01, "neighbours": 2, "spins": "opposed", "J_meV": 1.7}, {"pair": "Mn–Mn", "distance_Å": 6.85, "neighbours": 4, "spins": "parallel", "J_meV": -1.1}, {"pair": "Mn–Mn", "distance_Å": 7.2, "neighbours": 2, "spins": "opposed", "J_meV": -4.4}, {"pair": "Mn–Mn", "distance_Å": 7.2, "neighbours": 4, "spins": "parallel", "J_meV": -0.7}, {"pair": "Mn–Mn", "distance_Å": 8.17, "neighbours": 1, "spins": "opposed", "J_meV": -2.4}, {"pair": "Mn–Mn", "distance_Å": 8.5, "neighbours": 4, "spins": "parallel", "J_meV": -1.9}]}, "structure": {"cell": {"a": 12.641, "b": 3.553, "c": 6.261, "beta": 116.52}, "sites": [["Mn", "4i", 0.2742, 0, 0.3056], ["Ti", "2a", 0, 0, 0], ["S", "4i", 0.1132, 0, 0.4263], ["S", "4i", 0.3694, 0, 0.0261]], "relaxed_in": "r²SCAN", "starting_structure": "a calculated one from the Open Quantum Materials Database"}, "ground_state": {"method": "r²SCAN", "program": "dft", "energy_above_hull_meV_per_atom": 64, "magnetic_order": "antiferromagnetic"}, "notes_on_the_results": {"notes": ["In this calculation it is an insulator, with a gap of 0.12 eV. That is judged on a k-mesh, between whose points so narrow a gap may close.", "All of one atom's couplings add up to: Mn +43.9 meV. In such a sum each counts as positive where it favours this order. The model fades them out between 7 and 14 Å, and each sum is of the faded ones, though the chief couplings are given whole. Couplings that aren't listed change these sums markedly. In the model, parallel spins lie 74 meV per spin above this order, with the structure held.", "In the model this order is stable against every small turn, so no spiral, canting or other order lies lower.", "The order's stiffness depends on distant couplings, which fade out of the model between 7 and 14 Å, so the Monte Carlo's figure is rough. Couplings that oppose this order cancel 49% of those that favour it. The Monte Carlo's figure is sensitive to errors in that share.", "The magnons are from linear spin-wave theory without anisotropy, and long waves travel at 13 km/s in the fastest direction and 6.1 in the slowest. But the long waves depend too much on distant couplings for that to be given as a value.", "The response is on a k-mesh of 240 points, with a smearing of 0.05 eV. The DFT code warned that this smearing is too wide for a gap on that mesh, so the couplings may be far from those at 0 K. The DFT code warned that this mesh is coarse for partly filled bands, so the couplings may be far off.", "For Cr, Mn, Fe and Ni, r²SCAN's couplings are usually too strong (judging by Alaei et al., arXiv:2504.15764). Classical spins order too low, which partly hides that in the temperature.", "The remaining notes are on the crystal's structure and ground state.", "Calculated moments can open a gap as narrow as this crystal's in one that is really a metal, as r²SCAN's do in TaSe₂, though a real gap may also be wider."]}, "run_times": {"this_property": ["r²SCAN single point (7 atoms, 135 k-points, spin-polarised, light settings): 14 s on 4 vCPUs (AMD EPYC).", "r²SCAN single point with exchange couplings (7 atoms, 240 k-points, spin-polarised): 7.7 min on 16 vCPUs (Intel Xeon).", "UppASD, classical Heisenberg Monte Carlo temperature scan with the model's ground state and spin waves (2 spins and 187 couplings per cell, supercells of some thousands of spins): 2.1 min on 2 vCPUs (AMD EPYC).", "Together these used 2.1 vCPU-hours."]}}